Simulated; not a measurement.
{"formula": "K2TlPaTe4", "space_group": "P2/m", "property": "refractive index and optical absorption", "method": {"name": "r²SCAN+rVV10 by independent particles, moved to HSE06's gap, without excitons, local fields, phonons or spin–orbit coupling", "program": "dft", "known_error": "In our tests on 54 crystals with direct gaps over 1.2 eV, it missed the refractive index measured below the gap by 3% on average, while Abbe numbers were about a quarter too high, and absorption near the edge was often only half the measured."}, "notes": ["The onsets share the error of HSE06's gap. In our three tests on gaps that end in an empty f level, HSE06 without spin–orbit coupling lay 0 to 1.1 eV above the measured optical gap.", "Coordinates of k are in the reciprocal axes of the conventional cell.", "The remaining notes are on the crystal's structure and ground state.", "Few compounds of Pa have been made, so a missing competing phase is likelier than usual.", "The ground state's two gaps alone don't show whether spin–orbit coupling has inverted the bands.", "Without spin–orbit coupling, a narrow gap in r²SCAN+rVV10 of a compound of Sb, Te, Hg or Tl can be too wide as well as too narrow.", "With spin–orbit coupling a gap in r²SCAN+rVV10 is usually too narrow, unless the bands are inverted, so it needn't be nearer the real one than the gap without."], "caution": "Some of these results are doubtful; see the notes after them.", "values": {"refractive_index_at_long_wavelengths": 2.66, "electronic_permittivity": 7.08, "refractive_index_at_589_nm": 3.25, "refractive_index_at_589_nm_by_polarisation": {"nearly perpendicular to the bc plane": 2.68, "along b": 3.45, "at 8° from c": 3.55}, "birefringence_at_long_wavelengths": 0.449, "birefringence_at_589_nm": 0.867, "abbe_number": null, "onset_of_direct_absorption_at_1_per_μm_eV": 1.76, "onset_above_band_gap_eV": 0.6, "onset_of_direct_absorption_at_10_per_μm_eV": 2.23, "direct_absorption_at_589_nm_per_μm": 3.7, "efficiency_of_an_ideal_solar_cell_0.5_μm_thick_by_direct_absorption_percent": 17.1}, "structure": {"cell": {"a": 8.23, "b": 4.587, "c": 8.335, "beta": 107.46}, "sites": [["K", "1a", 0, 0, 0], ["K", "1f", 0, 0.5, 0.5], ["Tl", "1e", 0.5, 0.5, 0], ["Pa", "1g", 0.5, 0, 0.5], ["Te", "2m", 0.2861, 0, 0.7244], ["Te", "2n", 0.2925, 0.5, 0.287]], "relaxed_in": "r²SCAN+rVV10", "starting_structure": "a calculated one from the Alexandria database"}, "ground_state": {"method": "r²SCAN+rVV10", "program": "dft", "energy_above_hull_meV_per_atom": 13, "magnetic_order": "none"}, "notes_on_the_results": {"notes": ["Every transition is moved up by 0.75 eV, which makes the least direct gap 1.47 eV, as in HSE06. The band gap in HSE06 is 1.15 eV, and without phonons nothing is absorbed between the two.", "The transition across r²SCAN+rVV10's least direct gap, at the zone-boundary point k = (0, 0, 0.5), is forbidden or nearly so: its Kane energy 2|p|²/m is under 0.01 eV. The first transition at that point whose mean Kane energy is 1 eV or more lies 2.12 eV higher.", "Some polarisation reaches 1 per μm at 1.72 eV, and at 1.83 eV all of them do, a spread of 0.11 eV. The first polarisation lies along b and the last nearly perpendicular to the bc plane, 90° apart.", "Up to 8 eV, the mean ε₂, smoothed by 0.1 eV, has peaks of 5.0 at 2.5 eV, 8.4 at 3.7 eV and 8.8 at 5.4 eV.", "Light of 589 nm lies above the direct gap, so the index there is the real part of a complex one, which we haven't tested and which can change fast with the wavelength. The mean index doesn't rise from 656 nm to 486, where it is 3.18 and 2.90, so it has no Abbe number.", "Sunlight (AM1.5G) offers 42.4 mA/cm² above the band gap of 1.15 eV, of which a film 500 nm thick on a mirror, with no reflection at its front, absorbs 22.1 by direct transitions. With only the radiative loss of a perfect absorber with that gap, a film's efficiency would be 17.1%. With so indirect a gap a real film also absorbs with a phonon's help, as silicon does, and could be far more efficient. That is as uncertain as the absorption near the edge.", "The shift exceeds the gap that it corrects, so the strength of the absorption near the edge is uncertain. If p, d or f levels of Tl, Pa and Te form a band edge, spin–orbit coupling mixes them, which can brighten a weak or forbidden transition, though not one that parity forbids, and can shrink the spread between polarisations. r²SCAN+rVV10 misplaces the f levels of Pa, so the transitions from or to them are unreliable.", "Spin–orbit coupling, which is left out, narrows the least direct gap by 0.20 eV, and may move the onsets by as much. The absorption at 589 nm could then be much stronger."]}, "run_times": {"this_property": ["HSE06 single point with band energies (8 atoms, 54 k-points, bands at 7 k-points): 3.1 min on 16 vCPUs (Intel Xeon).", "r²SCAN+rVV10 single point with independent-particle optics (8 atoms, 120 k-points, 60-point k-mesh for the optics, 117 bands, k·p interpolation between the k-points): 95 s on 4 vCPUs (Intel Xeon).", "r²SCAN+rVV10 single point with independent-particle optics (8 atoms, 120 k-points, 1 k-point for the optics, 27 empty bands): 70 s on 4 vCPUs (Intel Xeon).", "Together these used 61 vCPU-minutes."]}}